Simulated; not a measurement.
{"formula": "TlRh(CO3)2", "space_group": "R-3", "property": "electric field gradients and quadrupole couplings", "method": {"name": "r²SCAN", "program": "dft", "known_error": "In our tests on 74 crystals, 83 quadrupole couplings of various elements lay typically 10% from the measured ones, and within 25% four times in five, though small ones can be far off."}, "notes": ["The gradients are for atoms at rest. Vzz is the tensor's principal value of largest size. A coupling is the size of eQVzz/h, for the isotope's tabulated quadrupole moment Q (Stone, IAEA, INDC(NDS)-0833, 2021).", "Spin–orbit coupling is left out, which can move the gradients at and beside Tl. In our tests it moved some heavy elements' by next to nothing, and Bi's in Bi₂Se₃ by over half.", "We haven't compared a gradient at Tl with measurement, so the known error doesn't cover it.", "The remaining notes are on the crystal's structure and ground state.", "In our tests on compounds of Rh, Ir, Pd, Pt or Au with oxygen or a halogen, the gap in r²SCAN was typically 30 to 50% narrower than HSE06's, which may itself be too wide."], "caution": "Some of these results are doubtful; see the notes after them.", "structure": {"cell": {"a": 4.753, "c": 19.753}, "sites": [["Tl", "3a", 0, 0, 0], ["Rh", "3b", 0, 0, 0.5], ["C", "6c", 0, 0, 0.2227], ["O", "18f", 0.0232, 0.2812, 0.225]], "relaxed_in": "r²SCAN", "starting_structure": "a calculated one from the Alexandria database"}, "values": {"sites": {"Tl": {"Vzz_1e21_V_per_m2": -15.1, "asymmetry": 0.0}, "Rh": {"Vzz_1e21_V_per_m2": -0.52, "asymmetry": 0.0}, "C": {"Vzz_1e21_V_per_m2": 2.62, "asymmetry": 0.0}, "O": {"Vzz_1e21_V_per_m2": 12.4, "asymmetry": 0.94, "Vzz_axis": "at 15° to its shortest bond (to C)", "isotope": "17O", "quadrupole_coupling_size_MHz": 7.7, "highest_NQR_line_MHz": 2.06}}}, "ground_state": {"method": "r²SCAN", "program": "dft", "energy_above_hull_meV_per_atom": 0, "magnetic_order": "none"}, "notes_on_the_results": {"notes": ["By Löwdin's projections, O's p orbital along the axis of Vzz holds 1.41 electrons, and the two across it 1.70 each on average. These counts move charge from anions to cations, so they compare only between sites with like neighbours, and to about 0.03 electron. In our tests such counts followed large changes of a gradient, but not always those of about 10%.", "Where the asymmetry is near 1, Vzz's sign and axis say little."]}, "run_times": {"this_property": ["r²SCAN single point with electric field gradients (10 atoms, 320 k-points): 13 s on 4 vCPUs (Intel Xeon).", "r²SCAN single point (10 atoms, 320 k-points): 16 s on 4 vCPUs (Intel Xeon).", "Together these used 1.9 vCPU-minutes."]}}